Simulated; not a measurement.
{"formula": "Y4PtGa3", "space_group": "Imm2", "property": "surface energy and work function", "of": {"face": "(1 0 1)", "terminations": ["Y, with Ga at 0.57 Å, Y at 1.00 Å and Pt at 1.54 Å beneath it as cut", "Y, with Ga at 0.56 Å, Y at 0.98 Å and Ga at 1.52 Å beneath it as cut"]}, "method": {"name": "r²SCAN on a slab", "program": "dft", "known_error": "In our r²SCAN tests, work functions were 0.2 eV too low on average and up to 0.7 (37 faces of 16 crystals), and five elements' mean surface energies within 21% of measurement; compounds' are untested."}, "notes": ["The surface stress is rough: in our test on one face of a metal, it went from 0.8 to 1.9 N/m with the mesh and the thickness.", "The cut breaks 14.6 Y–Ga (2.99 to 3.11 Å), 14.6 Y–Y (3.67 to 3.85 Å), 6.2 Y–Pt (3.01 to 3.04 Å) and 2.1 Ga–Ga (2.56 Å) bonds per nm², for the two new faces together.", "The slab's two sides differ, so its energy and stress are their means, and any pair of numbers is in the order of the terminations.", "The slab is bare and stoichiometric. A learned potential (PET-OMat) chose its cut and starting positions, from which r²SCAN relaxed it, with its middle held. A reconstruction may have been missed, and no other thickness was tried.", "The values leave out spin–orbit coupling."], "structure": {"cell": {"a": 3.963, "b": 4.342, "c": 21.803}, "sites": [["Y", "2a", 0, 0, 0], ["Y", "2a", 0, 0, 0.3929], ["Y", "2b", 0, 0.5, 0.1357], ["Y", "2b", 0, 0.5, 0.75], ["Pt", "2a", 0, 0, 0.5302], ["Ga", "2a", 0, 0, 0.8562], ["Ga", "2b", 0, 0.5, 0.2818], ["Ga", "2b", 0, 0.5, 0.6099]], "relaxed_in": "r²SCAN", "starting_structure": "a calculated one, made by putting other elements into a structure from the Materials Project or the Crystallography Open Database and relaxing it with the learned potential PET-OMat", "slab": {"atoms": 24, "thickness_A": 11.7, "surface_cell": {"a": 4.34, "b": 11.29, "gamma": 101.1}}}, "values": {"mean_surface_energy_J_per_m2": 1.37, "work_function_eV": [2.89, 2.91], "mean_tensile_surface_stress_averaged_over_directions_N_per_m": 1.5, "outer_atoms_move_out_from_slab_middle_A": [{"Y": -0.16}, {"Y": -0.37}]}, "ground_state": {"method": "r²SCAN", "program": "dft", "energy_above_hull_meV_per_atom": 20, "magnetic_order": "none"}, "notes_on_the_results": {"notes": ["Another cut of this face gives 1.43 J/m², as the mean of its two sides."]}, "run_times": {"this_property": ["The learned potential PET-OMat, first guess at the structure, which DFT may not use (8 atoms): 10 s on 4 vCPUs (AMD EPYC).", "The learned potential PET-OMat, screening and relaxations of candidate slabs, 3 runs (at most 112 atoms): from 45 s (1 face) to 4.0 min (15 faces) on 16 vCPUs (AMD EPYC), summing to 5.8 min.", "r²SCAN relaxation in a fixed cell, 6 runs (cell with vacuum): from 15 s (8 atoms, 90 k-points, 4 steps) to 3.7 min (24 atoms, 36 k-points, 6 steps) on 16 vCPUs, summing to 8.5 min.", "r²SCAN single point, 2 runs (8 atoms, 182 k-points, cell with vacuum): 63 to 64 s each on 4 vCPUs (Intel Xeon).", "r²SCAN single point, 7 runs: from 34 s (8 atoms, 1,105 k-points) to 2.9 min (24 atoms, 70 k-points, cell with vacuum) on 16 vCPUs, summing to 12 min.", "Together these used 7.1 vCPU-hours.", "These runs were for 6 cuts of its faces together."]}}